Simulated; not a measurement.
{"formula": "PuOBr", "space_group": "P4/nmm", "property": "dielectric response", "method": {"name": "r²SCAN finite displacements for the vibrations and the Born charges, by forces and Berry phases, and PBEsol+U (U = 4 eV on Pu) perturbation theory for the electronic permittivity, at 0 K, in its magnetic order and averaged over that order's domains", "program": "dft", "known_error": "In our tests on magnetic insulators, nearly all with a U, PBEsol's electronic permittivity on its own structures was typically 17% above the measured one (17 crystals, whose mean errors ran from 5 to 40%), and in CrN, where it stood in as it does here, both permittivities were about 35% above those of one measured film, but no tested crystal was made of layers or chains."}, "notes": ["The indices and the reflectance, at normal incidence, hold well below the gap and above the vibrations, and the polarisability is by Clausius and Mossotti's relation. A single permittivity is a mean over directions, and the single index and the reflectance follow from the mean electronic permittivity. The principal indices are listed lowest first, and the birefringence is their spread.", "Tensors have x along a and y in the plane of a and b, and a Born tensor is that of the atom at its site's listed position, with a row for each direction of the field.", "The listed frequencies are harmonic, at Γ and transverse, with each degenerate set given once. Stability away from Γ wasn't calculated.", "The remaining notes are on the crystal's structure and ground state.", "A partly filled 5f shell has several states in r²SCAN, and a calculation can end in one that is up to 0.1 eV per atom above the lowest, with another gap and another ranking of the magnetic orders.", "r²SCAN puts the filled 5f levels of plutonium too high and the empty ones too low, so the real gap may be much wider than r²SCAN's, as it was by 1.5 to 2 eV in our tests of three dioxides.", "The ground state's two gaps alone don't show whether spin–orbit coupling has inverted the bands.", "With spin–orbit coupling a gap in r²SCAN is usually too narrow, unless the bands are inverted, so it needn't be nearer the real one than the gap without.", "r²SCAN can choose the wrong magnetic order, or give one to a crystal that really has none."], "caution": "Some of these results are doubtful; see the notes after them.", "values": {"static_permittivity": 24.9, "electronic_permittivity": 4.93, "ionic_permittivity": 20.0, "refractive_index": 2.22, "principal_refractive_indices": [2.054, 2.3, 2.3], "birefringence": 0.247, "reflectance_below_the_gap": 0.144, "electronic_polarisability_Å3_per_formula_unit": 8.93, "static_permittivity_tensor": [[34.0, 0, 0], [0, 34.0, 0], [0, 0, 6.9]], "electronic_permittivity_tensor": [[5.29, 0, 0], [0, 5.29, 0], [0, 0, 4.22]], "born_charges_e": [{"site": "Pu", "mean": 4.5, "tensor": [[5.31, 0, 0], [0, 5.31, 0], [0, 0, 2.89]]}, {"site": "O", "mean": -3.13, "tensor": [[-3.75, 0, 0], [0, -3.75, 0], [0, 0, -1.88]]}, {"site": "Br", "mean": -1.38, "tensor": [[-1.56, 0, 0], [0, -1.56, 0], [0, 0, -1.01]]}], "infrared_active_frequencies_cm-1": [71, 106, 249, 486], "permittivity_that_each_adds": [11.8, 0.64, 7.28, 0.25], "other_optical_frequencies_cm-1": [76, 89, 110, 157, 338, 450], "highest_polar_longitudinal_frequency_cm-1": 528}, "structure": {"origin_choice": 2, "cell": {"a": 3.96, "c": 8.407}, "sites": [["Pu", "2c", 0.25, 0.25, 0.1465], ["O", "2a", 0.75, 0.25, 0], ["Br", "2c", 0.25, 0.25, 0.6636]], "relaxed_in": "r²SCAN", "starting_structure": "a measured one from the Crystallography Open Database"}, "ground_state": {"method": "r²SCAN", "program": "dft", "energy_above_hull_meV_per_atom": 0, "magnetic_order": "antiferromagnetic"}, "notes_on_the_results": {"notes": ["Perturbation theory here doesn't take r²SCAN with spin, so the electronic permittivity is PBEsol+U's, on the same structure. HSE06 gave no electronic permittivity. The electrons, or their response, did not reach self-consistency. So PBEsol stood in for HSE06, with a U of 4 eV on Pu. In our tests PBEsol+U's value was 8 to 34% above HSE06's in seven magnets, and 81% in one with a narrow gap, so it doesn't compare well with another crystal's in HSE06.", "Of the 20.0 that the ions add to the mean permittivity, 11.8 comes from the vibration at 71 cm⁻¹ (kinetic energy 75% Br and 25% Pu) and 7.28 from that at 249 cm⁻¹ (95% O). The polar vibrations' mean frequency, weighted by what each adds and taken over inverse squares, is 89 cm⁻¹.", "The lowest optical vibration's kinetic energy is 75% Br and 25% Pu, and the highest one's 95% O.", "Spin–orbit coupling may invert the bands, and these values, which leave it out, could then be far off.", "With so narrow a gap the electronic permittivity can be far off.", "Whether it has a gap depends on its magnetic state, since it is a metal in at least one other that was tried.", "The structure's symmetry forbids piezoelectricity.", "For comparison, the crystal was relaxed again and calculated wholly in PBEsol, with a U of 4 eV on Pu. Its volume there is 9.3% smaller. Its gap on the k-mesh is then 2.55 eV. That gives a mean electronic permittivity of 5.50 and a static one of 18.1, with the lowest vibration at 79 cm⁻¹. That relaxation, and any run in PBEsol with phonons or Berry phases, count in this record's times, but not in its values.", "The remaining notes are on the crystal's structure and ground state.", "Its volume ends 8% larger and its cell's c ends 11% longer than in the measured structure from which it began, which is beyond the usual error.", "The ground state's moments on plutonium are the spins alone, without the orbital moments that spin–orbit coupling brings. The real moments on plutonium, and their order, may be quite different, or they may vanish.", "A distortion to a lower symmetry strains the crystal by up to 0.6% and shifts atoms by up to 0.06 Å, which is averaged out in the structure that is given."]}, "run_times": {"this_property": ["r²SCAN finite-difference Γ-point phonons with their ground state (6 atoms, 294 k-points, spin-polarised): 19 min on 16 vCPUs (Intel Xeon).", "r²SCAN single point with Berry-phase polarisation, 13 runs (6 atoms, 500 k-points, spin-polarised): 62 s to 6.8 min each on 16 vCPUs, summing to 44 min.", "r²SCAN single point with Berry-phase polarisation, with its SCF unconverged (6 atoms, 500 k-points, spin-polarised): 5.2 min on 16 vCPUs (Intel Xeon).", "HSE06 single point (6 atoms, 64 k-points, spin-polarised): 2.7 min on 16 vCPUs (AMD EPYC).", "HSE06 DFPT permittivity and Born charges with their ground state, stopped by an error, 2 runs (6 atoms, 64 k-points, spin-polarised): 5.0 to 7.1 min each on 32 vCPUs.", "PBEsol+U single point, 10 runs (spin-polarised): from 36 s (12 atoms, 24 k-points, light settings) to 9.0 min (12 atoms, 48 k-points) on 4 vCPUs (Intel Xeon), summing to 25 min.", "PBEsol+U single point (12 atoms, 168 k-points, spin-polarised): 85 s on 16 vCPUs (Intel Xeon).", "PBEsol+U search for the lowest filling of the orbitals, 4 runs (12 atoms, 12 k-points, spin-polarised, light settings): 22 s to 5.8 min each on 4 vCPUs (Intel Xeon), summing to 11 min.", "PBEsol+U single point with band energies, 2 runs (6 atoms, spin-polarised): 59 s (300 k-points, bands at 233 k-points) and 69 s (294 k-points, bands at 226 k-points) on 16 vCPUs (Intel Xeon).", "PBEsol+U single point with band energies, 2 runs (6 atoms, spin-polarised): 1.9 min (300 k-points, bands at 59 k-points) and 2.6 min (294 k-points, bands at 15 k-points) on 4 vCPUs (Intel Xeon).", "PBEsol+U DFPT permittivity and Born charges with their ground state (6 atoms, 120 k-points, 320-point k-mesh for the field's response in a reduced basis, 800-point k-mesh for the sum of the electric susceptibility, spin-polarised): 3.9 min on 16 vCPUs (Intel Xeon).", "PBEsol+U relaxation, with its SCF unconverged (12 atoms, 36 k-points, spin-polarised, 7 steps): 4.7 min on 16 vCPUs (Intel Xeon).", "PBEsol+U relaxation, 4 runs (12 atoms, spin-polarised): from 73 s (48 k-points, 2 steps) to 14 min (36 k-points, 21 steps) on 16 vCPUs (Intel Xeon), summing to 30 min.", "PBEsol+U DFPT Γ-point phonons, permittivity and Born charges with their ground state (6 atoms, 140 k-points, 288-point k-mesh for the field's response in a reduced basis, 480-point k-mesh for the sum of the electric susceptibility, spin-polarised): 3.9 min on 16 vCPUs (AMD EPYC).", "Together these used 40 vCPU-hours."]}}